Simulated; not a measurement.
{"formula": "Sn3Se4", "space_group": "R-3m", "property": "plasma frequency and Fermi velocity", "method": {"name": "r²SCAN+rVV10", "program": "The DFT code and BoltzTraP2 26.3.1", "known_error": "In our tests on 28 metals, its plasma frequencies missed the measured ones by 13% in the median and were mostly too high, most of all in the magnets Fe and FeSn, at 1.7 and 2.6 times the measured."}, "notes": ["BoltzTraP2 interpolated the bands from 765 irreducible k-points. The sums over the Fermi surface are at 300 K, without spin–orbit coupling. The plasma frequency is Drude's, unscreened. All electrons are taken to have one mean free path λ, which isn't calculated. Correlations that make electrons heavier are left out."], "values": {"plasma_frequency_eV": 2.47, "rms_fermi_velocity_1e5_m_per_s": 4.21, "resistivity_times_mean_free_path_1e-16_ohm_m2": 37.4, "lowest_plasma_frequency_eV": 1.71, "highest_plasma_frequency_eV": 2.77, "resistivity_times_mean_free_path_along_best_axis_1e-16_ohm_m2": 30.3, "resistivity_times_mean_free_path_along_worst_axis_1e-16_ohm_m2": 69.7}, "structure": {"cell": {"a": 4.046, "c": 39.178}, "sites": [["Sn", "3a", 0, 0, 0], ["Sn", "6c", 0, 0, 0.2409], ["Se", "6c", 0, 0, 0.1295], ["Se", "6c", 0, 0, 0.3756]], "relaxed_in": "r²SCAN+rVV10", "starting_structure": "a calculated one from the Alexandria database"}, "ground_state": {"method": "r²SCAN+rVV10", "program": "dft", "energy_above_hull_meV_per_atom": 39, "magnetic_order": "none"}, "notes_on_the_results": {"notes": ["The plasma frequency is 2.77 eV in the ab plane and 1.71 along c, with a root mean square of 2.47.", "The resistivity times λ is 30.3 × 10⁻¹⁶ Ω m² in the ab plane and 69.7 along c, with a harmonic mean of 37.4."]}, "run_times": {"this_property": ["r²SCAN+rVV10 single point with band energies (7 atoms, 256 k-points, bands at 49 k-points): 12 s on 4 vCPUs (AMD EPYC).", "r²SCAN+rVV10 single point with band energies, 6 runs (7 atoms, 256 k-points): from 6 s (bands at 111 k-points) to 12 s (bands at 765 k-points) on 16 vCPUs (AMD EPYC), summing to 60 s.", "BoltzTraP2, band interpolation and Boltzmann transport, 4 runs (7 atoms, 3 bands): from 4 s (49 irreducible k-points) to 6 s (338 irreducible k-points) on 4 vCPUs (AMD EPYC), summing to 20 s.", "Together these used 18 vCPU-minutes."]}}